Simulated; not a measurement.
{"formula": "CsRbFeI4", "space_group": "P-1", "property": "altermagnetism and spin splitting", "method": {"name": "r²SCAN+U+rVV10 (U = 2.5 eV on Fe)", "program": "dft", "known_error": "Its classing of a given order agreed with a second analysis for all 137 antiferromagnets in our tests, so it is as sure as the calculated order and structure."}, "notes": ["These values belong to the calculated collinear order, which may well not be the real one, and another order would have others.", "The values leave out spin–orbit coupling.", "The remaining notes are on the crystal's structure and ground state.", "In our tests on five chlorides and bromides, the gap in r²SCAN with a U was up to 1.5 eV too narrow.", "r²SCAN+U+rVV10 can choose the wrong magnetic order, or give one to a crystal that really has none.", "With a U, an order of the d orbitals can distort a crystal far more than it really does."], "values": {"is_altermagnet": false, "largest_spin_moment_within_a_sphere_μB": 3.57}, "structure": {"cell": {"a": 7.412, "b": 8.184, "c": 10.707, "alpha": 89.83, "beta": 71.55, "gamma": 89.06}, "sites": [["Cs", "2i", 0.2139, 0.2528, 0.0877], ["Rb", "2i", 0.3407, 0.7619, 0.4635], ["Fe", "2i", 0.1007, 0.2506, 0.7116], ["I", "2i", 0.1803, 0.2436, 0.4506], ["I", "2i", 0.2603, 0.7482, 0.1428], ["I", "2i", 0.2683, 0.9897, 0.7765], ["I", "2i", 0.2751, 0.5087, 0.7641]], "relaxed_in": "r²SCAN+U+rVV10 (U = 2.5 eV on Fe)", "starting_structure": "a calculated one from the Alexandria database"}, "ground_state": {"method": "r²SCAN+U+rVV10", "program": "dft", "energy_above_hull_meV_per_atom": 0, "magnetic_order": "antiferromagnetic"}, "notes_on_the_results": {"notes": ["In the calculated order, spins are parallel out to 6.59 Å, and opposed in all of the Fe–Fe pairs at 6.65 Å and in none at 7.15 Å. The real crystal's pattern can be another.", "It isn't an altermagnet, since a translation takes one spin's atoms to the other's, which makes the two spins' bands the same at every k-point. None of the orders that were searched is one.", "The remaining notes are on the crystal's structure and ground state.", "The crystal's relaxation began in space group P2_1/m with 14 atoms in the primitive cell, and didn't keep that symmetry."]}}